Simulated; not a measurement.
{"formula": "Nb2CAs", "space_group": "P6_3/mmc", "property": "the elastic constants, and the bulk, shear and Young's moduli", "method": {"name": "small strains, starting from the crystal as relaxed in LDA", "program": "our DFT code", "run_in": "LDA", "as_run": ["Our DFT code strained the relaxed crystal, in LDA."], "in_general": "The cell is strained slightly along each independent direction, its atoms are relaxed, and the elastic constants are read from the stresses, in the ground state's own method and magnetic order. The moduli are Hill's means for a dense polycrystal at 0 K. They say how a perfect crystal gives at first, and nothing of when it yields or breaks. Our DFT code, VASP or ABINIT gives the forces and stresses, and our own scripts fit the constants to them. Outside our DFT code they also relax the atoms, and they correct VASP's stress for its cutoff."}, "notes": ["Our DFT code strained the relaxed crystal, in LDA."], "values": {"bulk_modulus_in_GPa": 233, "shear_modulus_in_GPa": 133, "Young's_modulus_in_GPa": 336}, "structure": {"cell": {"a": 3.282, "c": 11.828}, "sites": [["Nb", "4f", "1/3", "2/3", 0.5946], ["C", "2a", 0, 0, 0], ["As", "2c", "1/3", "2/3", 0.25]], "relaxed_in": "LDA", "starting_structure": "a calculated one from the Materials Project"}, "notes_on_the_results": {"notes": ["Elastic constants in GPa (atoms relaxed under strains of about 2%, x along a and y in the plane of a and b): C₁₁ = 368, C₁₂ = 124, C₁₃ = 188, C₃₃ = 369, C₄₄ = 189.", "A polycrystal, by Hill's mean: bulk modulus 233 GPa, shear modulus 133 GPa, Young's modulus 336 GPa, Poisson's ratio 0.26."]}, "run_times": {"this_calculation": ["Our DFT code, LDA relaxation in a fixed cell for the elastic constants, 4 runs (8 atoms, 2,646 k-points): from 16 s (3 steps) to 66 s (4 steps) on 16 vCPUs, summing to 2.4 min."]}}